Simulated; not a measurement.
{"formula": "TlCeP2S7", "space_group": "P2_1/c", "property": "magnetic ground state among collinear orders", "method": {"name": "r²SCAN+rVV10", "program": "dft", "known_error": "On compounds of Ce, Yb and the actinides in our tests, it told rightly whether a magnet has a net moment or is an antiferromagnet in 29 of 41, and gave moments to 30 of 43 that have no magnetic order."}, "notes": ["The moments are spins alone, and a site's is that within a sphere whose radius is about 0.4 of its atom's shortest bond.", "The values with spin–orbit coupling rest on a further run, with no atom moved and the spins started along c. All the others leave it out. A small change in Ce's spin doesn't show that the coupling matters little.", "r²SCAN leaves the 4f electron of trivalent Ce at the Fermi level, which can make an insulator a metal. A partly filled 4f shell has several states in r²SCAN, and a calculation can end in one that is up to 0.1 eV per atom above the lowest.", "The moment on Ce is the spin alone, without the orbital moment, which opposes the spin and is usually larger."], "caution": "Some of these results are doubtful; see the notes after them.", "values": {"magnetic_order": "ferromagnetic", "kind_of_order_is_decided_in_this_method": false, "net_moment_μB_per_formula_unit": 1.0, "magnetisation_T": 0.043, "site_moments_μB": {"Ce": 0.98}, "with_spin_orbit": {"sizes_of_spin_moments_μB": {"Ce": 0.97}, "net_spin_moment_μB_per_formula_unit": 0.99}, "without_it_on_the_same_k_points": {"sizes_of_spin_moments_μB": {"Ce": 0.98}, "net_spin_moment_μB_per_formula_unit": 1.0}}, "structure": {"cell": {"a": 9.665, "b": 12.256, "c": 9.06, "beta": 90.39}, "sites": [["Tl", "4e", 0.104, 0.19, 0.1265], ["Ce", "4e", 0.3552, 0.6433, 0.6097], ["P", "4e", 0.2212, 0.5983, 0.9777], ["P", "4e", 0.3106, 0.0384, 0.8008], ["S", "4e", 0.1213, 0.7041, 0.1104], ["S", "4e", 0.1255, 0.5541, 0.79], ["S", "4e", 0.1585, 0.5223, 0.4284], ["S", "4e", 0.2457, 0.0577, 0.5778], ["S", "4e", 0.3491, 0.1961, 0.8543], ["S", "4e", 0.4101, 0.6626, 0.932], ["S", "4e", 0.4787, 0.5603, 0.3178]], "relaxed_in": "r²SCAN+rVV10", "starting_structure": "a calculated one from the Materials Project"}, "ground_state": {"method": "r²SCAN+rVV10", "program": "dft", "energy_above_hull_meV_per_atom": 0}, "notes_on_the_results": {"notes": ["By their coarse meshes of k-points, the list's energies can be several meV off.", "The magnetic order is undecided, since the lowest states are too close to rank with confidence. One of them has opposed spins and no net moment, and the values are for another.", "This is the lowest state found from 14 collinear starts. The list's distances and energies, per Ce, are from rougher runs with fewer k-points, on the structure relaxed from parallel spins. With the full k-points, and relaxed only where that promised a gain, the best other state lies 0.3 meV per Ce higher. The list leaves out further states, from −0.2 up.", "Beside the open 4f shell of trivalent Ce, the gap in r²SCAN+rVV10 usually opens at the 4f levels, and one of this size was typically a third of HSE06's in our tests."]}}